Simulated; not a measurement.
{"formula": "LaCuZnP2", "space_group": "P3m1", "property": "electronic permittivity and Born charges", "method": {"name": "HSE06 perturbation theory, with the ions held, on the structure from r²SCAN", "program": "our DFT code", "known_error": "In our tests of HSE06 on 19 crystals without moments, the electronic permittivity was typically 2% from the measured one, and at worst 35% too low."}, "notes": ["The indices and the reflectance, at normal incidence, hold well below the gap and above the vibrations, and the polarisability is by Clausius and Mossotti's relation. A single permittivity is a mean over directions, and the single index and the reflectance follow from the mean electronic permittivity. The principal indices are listed lowest first, and the birefringence is their spread.", "Tensors have x along a and y in the plane of a and b, and a Born tensor is that of the atom at its site's listed position, with a row for each direction of the field. An element's sites are numbered in the structure's order.", "The structure's stability wasn't tested in HSE06."], "caution": "Some of these results are doubtful; see the notes after them.", "structure": {"cell": {"a": 4.055, "c": 6.789}, "sites": [["La", "1a", 0, 0, 0], ["Cu", "1b", "1/3", "2/3", 0.349], ["Zn", "1c", "2/3", "1/3", 0.6084], ["P", "1b", "1/3", "2/3", 0.7153], ["P", "1c", "2/3", "1/3", 0.2556]], "relaxed_in": "r²SCAN", "starting_structure": "a calculated one from the Alexandria database"}, "values": {"electronic_permittivity": 14.0, "refractive_index": 3.74, "principal_refractive_indices": [3.661, 3.661, 3.889], "birefringence": 0.228, "reflectance_below_the_gap": 0.334, "electronic_polarisability_Å3_per_formula_unit": 18.7, "electronic_permittivity_tensor": [[13.4, 0, 0], [0, 13.4, 0], [0, 0, 15.1]], "born_charges_e": [{"site": "La", "mean": 4.38, "tensor": [[4.13, 0, 0], [0, 4.13, 0], [0, 0, 4.87]]}, {"site": "Cu", "mean": 0.36, "tensor": [[0.34, 0, 0], [0, 0.34, 0], [0, 0, 0.4]]}, {"site": "Zn", "mean": 2.06, "tensor": [[1.94, 0, 0], [0, 1.94, 0], [0, 0, 2.3]]}, {"site": "P1", "mean": -3.57, "tensor": [[-3.47, 0, 0], [0, -3.47, 0], [0, 0, -3.75]]}, {"site": "P2", "mean": -3.23, "tensor": [[-2.93, 0, 0], [0, -2.93, 0], [0, 0, -3.83]]}]}, "ground_state": {"method": "r²SCAN", "program": "our DFT code", "energy_above_hull_meV_per_atom": 0, "magnetic_order": "none"}, "repeats": [{"of": "the electrons' response", "report": ["Electronic permittivity: no result. By our estimate, VASP's finite fields in HSE06 would take longer for this cell and gap than we allow."]}], "notes_on_the_results": {"notes": ["Those differ slightly, which adds to the error of any difference between the runs, and can by itself fail a check.", "The field's first k-mesh was too coarse, so HSE06's response is from a finer one.", "Where the gap without exact exchange is narrow or closed, as it is here, HSE06's electronic permittivity can be far off.", "The remaining notes are on the crystal's structure and ground state.", "In r²SCAN, a gap as narrow as this crystal's is often half the real one, or less."]}, "run_times": {"this_property": ["Our DFT code, HSE06 single point (5 atoms, 108 k-points): 16 s on 16 vCPUs (AMD EPYC).", "Our DFT code, HSE06 DFPT permittivity and Born charges with their ground state (5 atoms, 108 k-points): 5.8 min on 16 vCPUs (AMD EPYC).", "Our DFT code, r²SCAN DFPT permittivity and Born charges with their ground state (5 atoms, 108 k-points): 67 s on 4 vCPUs (AMD EPYC).", "Our DFT code, r²SCAN DFPT permittivity and Born charges with their ground state (5 atoms, 288 k-points, further k-points of its own for the field's response): 22 s on 16 vCPUs (AMD EPYC).", "Our DFT code, HSE06 DFPT permittivity and Born charges with their ground state (5 atoms, 375 k-points, further k-points of its own for the field's response): 80 s on 32 vCPUs (AMD EPYC).", "Together these used 2.5 vCPU-hours."]}}